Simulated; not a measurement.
{"formula": "CaMnCmTiO6", "space_group": "Pc", "property": "orbital make-up of the electronic states", "method": {"name": "r²SCAN+U (U = 1.7 eV on Mn and 1.4 eV on Ti), with Löwdin's projections of the states", "program": "our DFT code", "known_error": "In our tests on eleven compounds of Cr to Ni, VASP's U, which acts on other orbitals than our DFT code's, gave the d states 1 to 9 points more of the valence edge, in one made the lowest empty state another band's, and moved the d states' centre up by up to 0.4 eV and the anion's p down by up to 0.6 in the five where those were compared, while another choice of orbitals often changes a share by 10 to 60% of itself."}, "notes": ["Our DFT code projects the states on free atoms' orbitals, made orthogonal by Löwdin's method, and our own script averages over energy, so counts and shares are approximate.", "A shell's centre is the mean energy of the middle 80% of its filled states, over all its element's atoms, and its marks are the means around their 10% and 90% points. Its count includes its share of the bonds, so a formally empty shell has one too.", "What a shell has below the lowest energy that is counted, as in the 2s bands of N, O and F, is left out, so its count can be short.", "Energies are from the valence-band top, and states are counted down to −12 eV. A shell may have gaps between its marks, so its centre is a mean and needn't be a level. Weight in a distant band can pull a mark far out, and the centre too.", "The U lowers the filled states of the shell that it acts on and raises the empty ones, so these figures depend on its size.", "In reality the 5f states of Cm are much changed by spin–orbit coupling and by correlation, which are left out, so their figures are only a rough guide.", "The shares of the highest filled and the lowest empty state are means over any states that are degenerate with them. Those within 0.3 eV can differ, since a flatter band nearby can outweigh that state.", "The rest of the states lies in shells that aren't named, such as most elements' outer s, or in no orbital, as between the atoms. Most metals' empty p shells aren't projected on, so their neighbours' counts and shares take in part of that weight.", "The empty d shell of Ca is projected on for the shares, and not for the counts.", "The d shells of Ca and Cm are wide enough to take in part of the neighbours' states, so their weight in the filled states can be too high.", "The remaining notes are on the crystal's structure and ground state.", "Nearly all the compounds of Cm from which the hull is built are copies of like elements' compounds, so a missing competing phase is likelier than usual.", "In our tests on oxides, the gap in r²SCAN with a U missed measured ones by 0.5 eV on average, and was about as often too wide as too narrow.", "r²SCAN+U can choose the wrong magnetic order, or give one to a crystal that really has none."], "caution": "The crystal's structure or ground state is in some doubt; see the notes after the results.", "structure": {"cell": {"a": 5.443, "b": 5.638, "c": 9.244, "beta": 125.62}, "sites": [["Ca", "2a", 0, 0.1991, 0], ["Mn", "2a", 0.2626, 0.2451, 0.7508], ["Cm", "2a", 0.5229, 0.3086, 0.5005], ["Ti", "2a", 0.7608, 0.2429, 0.2494], ["O", "2a", 0.1037, 0.2229, 0.5059], ["O", "2a", 0.4198, 0.2719, 0.9949], ["O", "2a", 0.517, 0.0584, 0.2968], ["O", "2a", 0.6039, 0.4629, 0.7956], ["O", "2a", 0.9101, 0.0425, 0.7056], ["O", "2a", 0.9985, 0.4445, 0.2053]], "relaxed_in": "r²SCAN+U (U = 1.7 eV on Mn and 1.4 eV on Ti)", "starting_structure": "a guess, made by putting other elements into another crystal's structure, with its cell estimated from like compounds, by learned potentials and a fit to DFT's volumes"}, "values": {"filled_shells": {"Mn 3d": {"electrons_per_atom": 4.9, "centre_eV": -4.29, "lower_mark_eV": -6.1, "upper_mark_eV": -1.4}, "Cm 6d": {"electrons_per_atom": 1.2, "centre_eV": -4.28, "lower_mark_eV": -5.9, "upper_mark_eV": -2.2}, "Cm 5f": {"electrons_per_atom": 7.1, "centre_eV": -1.76, "lower_mark_eV": -3.2, "upper_mark_eV": -1.2}, "Ti 3d": {"electrons_per_atom": 1.9, "centre_eV": -4.56, "lower_mark_eV": -5.9, "upper_mark_eV": -2.5}, "O 2p": {"electrons_per_atom": 5.0, "centre_eV": -3.69, "lower_mark_eV": -5.7, "upper_mark_eV": -1.9}}, "shares_within_0.3_eV_of_the_valence_band_top_percent": {"O 2p": 53, "Mn 3d": 39, "Ti 3d": 2, "Cm 5f": 1, "Cm 6d": 1, "the rest": 4}, "shares_within_0.3_eV_of_the_conduction_band_bottom_percent": {"Mn 3d": 50, "O 2p": 22, "Ti 3d": 20, "Cm 5f": 1, "Cm 6d": 1, "the rest": 7}, "shares_of_the_highest_filled_state_percent": {"O 2p": 58, "Mn 3d": 38, "Cm 6d": 1, "the rest": 3}, "shares_of_the_lowest_empty_state_percent": {"Mn 3d": 51, "Ti 3d": 24, "O 2p": 15, "Cm 5f": 1, "Cm 6d": 1, "the rest": 8}, "other_spins_edge_below_the_valence_band_top_eV": 0.9, "other_spins_edge_above_the_conduction_band_bottom_eV": 1.35, "top_and_bottom_have_opposite_spins": false}, "ground_state": {"method": "r²SCAN+U", "program": "our DFT code", "energy_above_hull_meV_per_atom": 26, "magnetic_order": "ferrimagnetic"}, "notes_on_the_results": {"notes": ["The remaining notes are on the crystal's structure and ground state.", "In rougher runs, whose k-points may differ, another magnetic order lies only 3.4 meV per Mn or Cm atom above the one that is given, and has a gap in r²SCAN+U that is about 0.8 eV wider.", "The electrons with a U may settle in several states, and this is the lowest that a search found in this cell."]}, "run_times": {"this_property": ["Our DFT code, r²SCAN+U single point with density of states, 2 runs (20 atoms, 120 k-points, 800-point k-mesh for the density of states, spin-polarised): 5.0 to 5.1 min each on 16 vCPUs (Intel Xeon).", "Of these, the runs added for the analysis of the shells (methods run: r²SCAN+U) used 81 vCPU-minutes.", "Of these, the runs added for the analysis of the band edges (methods run: r²SCAN+U) used 81 vCPU-minutes.", "A calculation may also rest on runs that weren't added for it."]}}